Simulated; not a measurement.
{"formula": "BaCaAg10", "space_group": "Pmmm", "property": "optical response and colour of a metal", "method": {"name": "r²SCAN", "program": "dft", "known_error": "In our tests on 21 metals, its reflectance near 633 nm missed the measured one by 4 percentage points in the median, but by 19 to 28 in copper, TiN and AuAl₂, and in an earlier test by 38 in VN."}, "notes": ["The spectrum is that of independent particles, without local fields or spin–orbit coupling. The free electrons' damping isn't calculated, but taken as 0.1 eV. The transitions between bands are smeared by 0.1 eV, and their lifetimes, which would smooth peaks and dips, are left out.", "A reflectance is a flat surface's at normal incidence, and the colour is that of its mirror reflection in daylight. They and ε are means over polarisations. The film is free-standing and has that mean ε, and the sunlight is AM1.5G. The sphere is far smaller than the wavelength, and a value for a range is a mean over photon energy.", "r²SCAN puts the filled d bands of Ag too high, so any transitions from them begin too low, in a true metal by some tenths of an eV.", "The lowest plasmon is taken as the first energy at which ε₁ rises through zero with an ε₂ under 2, or under 5 if that zero is sharp. The strongest peak of energy loss can lie far higher."], "values": {"unscreened_plasma_energy_of_free_electrons_eV": 5.3, "least_unscreened_plasma_energy_over_polarisations_eV": 4.32, "polarisation_of_plasmon_and_onset": "along a", "lowest_plasmon_eV": 3.35, "interband_onset_eV": null, "width_of_clear_window_above_plasmon_eV": 0.0, "reflectance_percent": {"450 nm": 69, "550 nm": 77, "633 nm": 79, "650 nm": 80}, "permittivity_at_633_nm": {"ε1": -13, "ε2": 7.1}, "interband_ε2": {"0.5 eV": 78, "0.75 eV": 32, "1 eV": 22, "1.25 eV": 17, "1.5 eV": 14, "2 eV": 6.4, "3 eV": 2.2, "5 eV": 4.3}, "plasmonic_quality_−ε1/ε2_at_633_nm": 1.8, "colour_CIELAB": {"L*": 90, "a*": -1, "b*": 6, "C*": 6}, "sunlight_absorbed_by_an_opaque_piece_percent": 23, "daylight_through_a_10_nm_film_percent": 49, "width_of_hyperbolic_range_eV": 0.0, "absorption_of_a_small_sphere_in_water_um2_per_um3": {"400 to 700 nm": 54, "700 to 1350 nm": 3.4}, "mean_interband_ε2_from_800_to_2500_nm": 27}, "structure": {"cell": {"a": 4.628, "b": 5.704, "c": 9.862}, "sites": [["Ba", "1a", 0, 0, 0], ["Ca", "1g", 0, 0.5, 0.5], ["Ag", "1d", 0.5, 0, 0.5], ["Ag", "1f", 0.5, 0.5, 0], ["Ag", "2q", 0, 0, 0.3426], ["Ag", "2r", 0, 0.5, 0.1802], ["Ag", "4v", 0.5, 0.2533, 0.2568]], "relaxed_in": "r²SCAN", "starting_structure": "a calculated one from the Alexandria database"}, "ground_state": {"method": "r²SCAN", "program": "dft", "energy_above_hull_meV_per_atom": 2, "magnetic_order": "none"}, "notes_on_the_results": {"notes": ["The free electrons' plasma energy is 5.30 eV (6.8 along a, 4.3 along b and 4.5 along c). The plasmon is given for light polarised along a, where the crystal conducts best. With the transitions between bands, the lowest plasmon lies at 3.35 eV, where that polarisation's ε₁ rises through zero and ε₂, with the free electrons' part, is 1.2. By axis, the lowest plasmons are: 3.35 eV along a, none under 8 eV (a zero at 3.36 eV is too damped) along b and none under 8 eV (a zero at 3.41 eV is too damped) along c.", "Up to 8 eV, the mean ε₂ of the transitions between bands has a local peak of 4.9 at 4.2 eV. For light polarised along a, the ε₂ of the transitions between bands is already over 1 at 0.3 eV, the lowest energy that is looked at, so no onset is given. But it falls under 1 higher up. Counting only energies below 5 eV, it stays there longest from 2.62 eV, and that stretch ends at 3.32 eV. It is over 1 at the plasmon, so no clear window, in which it would stay under 1, opens there.", "At 633 nm, by axis, ε is −15 + 2.6i along a, −12 + 8.9i along b and −12 + 9.8i along c. Depending on the polarisation, it reflects 92% along a, 74% along b and 72% along c, a contrast of 20 points.", "Between 0.5 and 5 eV, a small sphere of it in water absorbs with its most prominent peak at 2.95 eV, where its cross-section for each volume is 173 μm² per μm³ and ε is −3.5 + 1.0i for the polarisation that absorbs most. The sphere's plasmon needs ε₁ near −3.5 and a small ε₂.", "From 3.84 eV to 4.67 eV, ε₁ is negative for one polarisation and positive for another, and that is the widest of several such stretches. But to count as hyperbolic it has to be larger in size than ε₂ in both, and no such range is 0.05 eV wide. Within that stretch it comes nearest at 4.27 eV, where ε is −0.61 + 4.2i along a, 0.76 + 5.1i along b and 0.32 + 5.4i along c."]}, "run_times": {"this_property": ["r²SCAN single point with independent-particle optics (12 atoms, 252 k-points, 126-point k-mesh for the optics, 191 bands, k·p interpolation between the k-points): 2.5 min on 4 vCPUs (AMD EPYC)."]}}